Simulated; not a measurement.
{"fragment": "CH2C(CH2)O", "formula": "C3H4O", "face": "Ir(111)", "about": "Part of a network of reactions for the thermal atomic layer deposition of Ir on itself. The slab was cut from the crystal at rev-vdW-DF2's lattice (a = 3.859 Å), and is 11.1 Å thick, with its lowest 67% of atoms held. In rev-vdW-DF2's tests of this slab with Cl, CO and an adatom, a finer k-mesh than the energies' moved an energy of adsorption by up to 0.02 eV (1.0%), a wider cell (where the site was the same) by 0.05 eV (2.3%), and more held layers by 0.06 eV (2.9%), where the percentages are of those energies' mean size.", "method": "Plane-wave PAW DFT. rev-vdW-DF2 made the structures and vibrations, from starts that learned potentials proposed, and r²SCAN+rVV10, optB88-vdW and RPBE are single points on those structures. optB88-vdW is close kin to rev-vdW-DF2, so their agreement shows little, and RPBE has no dispersion, so it binds large fragments too weakly. A star marks what is adsorbed. Each fragment is alone in its cell on a clean face, where a film that grows is crowded and rough. Energies are electronic, with no zero-point energy unless they say so. The slab is Ir96, with its lowest 64 atoms held, in a cell of 1.03 nm² by 27.5 Å, with a dipole correction. Its k-mesh is 2×2 shifted for structures and 3×3 shifted for energies, which are extrapolated from a Gaussian smearing of 0.2 eV. Each energy had a search for lower electronic states. rev-vdW-DF2's also tested for a magnet, and the other methods have spin only where it found one. Free molecules and solids were relaxed in rev-vdW-DF2 too, in cells and meshes of their own, and each method has one cutoff for them and the slab. Atoms count as bonded within 1.22 times the sum of their covalent radii plus 0.1 Å, and hollows of different stacking aren't told apart. Wavenumbers are with the slab held still, so by the reduced mass the stretch of a bond to one of its atoms is too low, by up to about half where that atom is much the lighter.", "search": "The learned potential PET-MAD relaxed 112 starts, which were made by docking it at random sites. It then tried 64 changes to the lowest. Another learned potential relaxed 144 more starts. DFT relaxed 2 of the proposed structures.", "known_errors": ["Against 9 binding energies of H, O and small molecules on Ru, Rh and Ir, derived from measurements, the mean absolute error was 0.33 eV (29% of the mean size) in rev-vdW-DF2, 0.49 (43%) in r²SCAN+rVV10, 0.33 (29%) in optB88-vdW and 0.29 (25%) in RPBE. In rev-vdW-DF2, all of them were too strong. RPBE's error is mostly that of NH₃ and two alkanes, which it binds too weakly or not at all. In rev-vdW-DF2, 7 differences between them of over 0.2 eV (0.61 on average) were 25% off, and 100% had the right sign. So rev-vdW-DF2 missed our pass mark (0.2 eV and 25%, with differences under 50% off and 85% right in sign). Trends between faces are barely tested. No measured case had a halogen, a precursor or a large ligand, or was on Mo or a compound.", "A random 75 early fragments were searched again, about three times as hard and from another seed. In rev-vdW-DF2 that found a state over 0.1 eV lower (3% of a mean formation energy) in 6 of them, by at most 0.8 eV. The larger ones among them had had about 50 to 65 starts on PET-MAD, where later ones have 112."], "first_starts_that_became_something_else_on_PET-MAD": {"CH2CCH2* + O*": 3, "cyclo[C(O)CH2CH2]*": 1}, "formation_energy_eV": {"reaction": "3 CH4(g) + H2O(g) → CH2C(CH2)O* + 5 H2(g)", "rev-vdW-DF2": 2.14, "r²SCAN+rVV10": 2.22, "optB88-vdW": 2.13, "RPBE": 3.7, "range": "1.57 eV, 62% of their mean size (0.09 eV without RPBE)", "signs": "agree"}, "in_rev-vdW-DF2": {"bonded": "C to 1 Ir (×2); O to 1 Ir", "bonds_to_the_slab_Å": {"C1–Ir(s)": [2.15], "C5–Ir(s)": [2.15], "O8–Ir(s)": [2.07]}, "own_bonds_Å": {"C1–H2": 1.09, "C1–H3": 1.09, "C1–C4": 1.46, "C4–C5": 1.46, "C5–H6": 1.09, "C5–H7": 1.09, "C4–O8": 1.32}, "bader_charge_e": -0.4, "bader_charges_e": {"C1": -0.11, "H2": 0.04, "H3": 0.06, "C4": 0.66, "C5": -0.11, "H6": 0.06, "H7": 0.04, "O8": -1.03}, "work_function_eV": {"clean": 5.75, "with_it": 5.22}, "d_band_centre_of_the_bonded_atoms_when_clean_eV": -2.13, "largest_move_of_a_slab_atom_Å": 0.1, "wavenumbers_cm-1": "118 142 149 343 391 434 446 488 647 757 777 850 957 985 993 1028 1241 1301 1411 1416 2998 3001 3076 3079", "poses_and_their_eV_above_it_on_the_structures_mesh": [["C to 1 Ir (×2); O to 1 Ir", 0.0], ["C to 1 Ir (×2); O to 1 Ir", 0.05]], "structure_Å": "C1 0.00 0.00 2.22; H2 -0.04 1.00 2.67; H3 0.82 -0.62 2.60; C4 -1.28 -0.70 2.18; C5 -2.55 0.00 2.23; H6 -3.38 -0.61 2.60; H7 -2.51 1.00 2.67; O8 -1.28 -2.02 2.10; Ir(s) 0.13 0.15 0.09; Ir(s) -2.69 0.16 0.09; Ir(s) -1.28 -2.27 0.05"}, "run_times": ["a search for a fragment's poses with the learned potential PET-MAD (104 atoms): 541 s on 16 vCPUs (AMD EPYC).", "relaxations with a learned potential, and not DFT (104 atoms): 22 s on one shared H100.", "rev-vdW-DF2 relaxation of a slab, 3 runs (96 to 104 atoms): 58 to 172 s each on 16 vCPUs (AMD EPYC).", "rev-vdW-DF2 single point on a slab, with a search for lower electronic states, 3 runs (96 to 104 atoms): 30 to 669 s each on 16 vCPUs (AMD EPYC).", "r²SCAN+rVV10 single point on a slab, with a search for lower electronic states, 2 runs (96 to 104 atoms): 206 to 401 s each on 16 vCPUs (AMD EPYC).", "optB88-vdW single point on a slab, with a search for lower electronic states, 2 runs (96 to 104 atoms): 52 to 125 s each on 16 vCPUs (AMD EPYC).", "RPBE single point on a slab, with a search for lower electronic states, 2 runs (96 to 104 atoms): 39 to 74 s each on 16 vCPUs (AMD EPYC, Intel Xeon).", "rev-vdW-DF2 force constants of an adsorbate by finite differences in the DFT code, 2 runs (104 atoms): 768 to 1,147 s each on 16 vCPUs (AMD EPYC)."]}